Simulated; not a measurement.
{"formula": "YVO4", "space_group": "I4_1/a", "property": "lattice thermal conductivity", "of": {"temperature_K": 300}, "method": {"name": "the phonons' Boltzmann equation with three-phonon, four-phonon and isotope scattering, and wave-like tunnelling between branches, on forces from r²SCAN", "program": "The DFT code, phono3py 4.13 and FourPhonon 1.3, with our own scripts for the force constants", "known_error": "In our test of r²SCAN near 300 K on 44 crystals that are bonded in three dimensions, it lay typically 13% above single crystals' measured values and 50% above polycrystals', and one in ten was off by a factor of 2."}, "notes": ["The crystal is taken as perfectly ordered, and any mixing of its elements on one kind of site, as in a solid solution, would usually lower the conductivity, and greatly if their masses differ widely.", "The conductivity is a mean over directions, for the perfect lattice as it is at 0 K, whether or not that survives to this temperature.", "The force constants were fitted to the forces in 118 randomly displaced supercells, with Born charges found by perturbation theory with r²SCAN.", "The strongest bonds set the cubic forces' share, which says little of a loosely held atom.", "The carriers' medians are weighted by the heat that each mode carries, and that of the free path needn't be the product of the other two. These medians follow whichever modes still carry the heat, so more scattering can raise them.", "Branches are counted from the lowest at each wavevector.", "The phonons' mesh has 810 wavevectors, and a listed mode's share of the heat is that of all its equivalent wavevectors together. The modes nearest Γ also stand for the longer waves that the mesh misses, so their shares, and those of the lowest frequencies, depend on the mesh.", "Tunnelling between branches is in the conductivity, and is left out of the shares of the heat and of the medians.", "Wavevectors q are in the reciprocal axes of the conventional cell.", "The remaining notes are on the crystal's structure and ground state.", "A real form can lie above another if it is made at high pressure or temperature. DFT can also misrank two forms, as r²SCAN puts rutile above anatase, and hcp Co above bcc.", "In our tests on thirteen oxides of pentavalent V, the gap in r²SCAN was from 13% narrower than the measured one to 30% wider, and more often wider."], "values": {"conductivity_W_per_m_K": 7.2, "conductivity_by_axis_W_per_m_K": {"a": 7.7, "b": 7.7, "c": 6.3}, "isotopically_pure_conductivity_W_per_m_K": 7.3, "conductivity_in_100_nm_grains_W_per_m_K": 5.5, "conductivity_by_axis_within_one_100_nm_grain_W_per_m_K": {"a": 5.8, "b": 5.8, "c": 4.8}, "frequency_below_which_heat_is_carried_in_100_nm_grains_cm-1": {"50%": 105, "90%": 278}, "percent_of_heat_by_the_lowest_three_branches_in_100_nm_grains": 67, "lattice_thermal_diffusivity_mm2_per_s": 2.8, "isochoric_heat_capacity_MJ_per_m3_K": 2.6, "heat_carriers": {"median_free_path_nm": 23, "median_speed_km_per_s": 3.4, "median_lifetime_ps": 5.9, "percent_of_heat_capacity_that_carries_half_the_heat": 1.6}, "frequency_below_which_heat_is_carried_cm-1": {"50%": 88, "90%": 239}, "percent_of_heat_by_frequency_cm-1": {"0 to 50": 20, "50 to 100": 37, "100 to 150": 21, "150 to 200": 8, "200 to 250": 4, "250 to 300": 3, "300 to 350": 2, "over 350": 4}, "percent_of_heat_by_branch": {"1": 27, "2": 25, "3": 23, "4": 3, "5": 3, "6": 2, "7 to 36": 17}, "modes_that_carry_the_most_heat": [{"branch": 3, "at": "q = (1/9, 0, 0)", "equivalent_wavevectors": 4, "frequency_cm-1": 54, "speed_km_per_s": 7.4, "lifetime_ps": 17, "percent_of_heat": 4.0}, {"branch": 3, "at": "q = (1/9, 0, 1/5)", "equivalent_wavevectors": 8, "frequency_cm-1": 66, "speed_km_per_s": 6.8, "lifetime_ps": 10, "percent_of_heat": 3.1}, {"branch": 2, "at": "q = (1/9, 0, 0)", "equivalent_wavevectors": 4, "frequency_cm-1": 28, "speed_km_per_s": 4.8, "lifetime_ps": 30, "percent_of_heat": 2.9}, {"branch": 1, "at": "q = (1/9, 1/9, 0)", "equivalent_wavevectors": 4, "frequency_cm-1": 37, "speed_km_per_s": 4.5, "lifetime_ps": 36, "percent_of_heat": 2.5}, {"branch": 1, "at": "q = (1/9, 0, 1/5)", "equivalent_wavevectors": 8, "frequency_cm-1": 33, "speed_km_per_s": 3.5, "lifetime_ps": 27, "percent_of_heat": 2.2}, {"branch": 2, "at": "q = (1/9, 0, 1/5)", "equivalent_wavevectors": 8, "frequency_cm-1": 38, "speed_km_per_s": 4.1, "lifetime_ps": 18, "percent_of_heat": 2.0}, {"branch": 3, "at": "q = (0, 0, 1/5)", "equivalent_wavevectors": 2, "frequency_cm-1": 41, "speed_km_per_s": 6.7, "lifetime_ps": 29, "percent_of_heat": 2.0}, {"branch": 3, "at": "q = (1/9, 1/9, 1/5)", "equivalent_wavevectors": 8, "frequency_cm-1": 84, "speed_km_per_s": 6.6, "lifetime_ps": 6.8, "percent_of_heat": 1.8}], "heat_capacity_weighted_anharmonic_linewidth_percent_of_frequency": 1.6, "cubic_forces_at_classical_thermal_displacements_percent_of_harmonic": 14, "four_phonon_percent_of_heat_carrying_phonons_scattering": 3, "tunnelling_percent_of_conductivity": 6}, "measured": ["Measured on YVO4 (I41/amd): thermal conductivity 7 W/(m K) (single crystal, along a, undoped, approximate literature average).", "Measured on YVO4 (I41/amd): thermal conductivity 8.9 W/(m K) (in the basal plane, 295 K, quasi-one-dimensional flash method).", "Measured on YVO4 (I41/amd): thermal conductivity 9.5 W/(m K) (single crystal, along c, undoped, approximate literature average).", "Measured on YVO4 (I41/amd): thermal conductivity 12.1 W/(m K) (along c, 295 K, quasi-one-dimensional flash method)."], "structure": {"origin_choice": 2, "cell": {"a": 5.028, "c": 11.203}, "sites": [["Y", "4a", 0, 0.25, 0.125], ["V", "4b", 0, 0.25, 0.625], ["O", "16f", 0.1446, 0.0034, 0.2946]], "relaxed_in": "r²SCAN", "starting_structure": "a calculated one from the Open Quantum Materials Database"}, "ground_state": {"method": "r²SCAN", "program": "dft", "energy_above_hull_meV_per_atom": 24, "magnetic_order": "none"}, "notes_on_the_results": {"notes": ["The conductivity would be 3% higher without four-phonon scattering, and unchanged in the relaxation-time approximation.", "Our own correction for the longest sound waves, which phono3py's mesh samples poorly, gives 11% of the conductivity.", "The grains' walls are taken to scatter every phonon. The conductivity in grains includes 0.41 W/(m K) of tunnelling, which was calculated again with the walls' scattering added to the modes' widths. The values by axis within one grain include tunnelling.", "Tunnelling isn't calculated again for the mean values without four-phonon scattering and with one isotope of each element, but is held at 0.41 W/(m K).", "By the fitted force constants, the lowest optical mode at Γ is 152 cm⁻¹, moving the atoms mostly perpendicular to c, with 85% of its kinetic energy on Y; and the lowest mode of the waves that double the cell, at the zone-boundary point q = (0, 0, 1), is 93 cm⁻¹, moving the atoms mostly perpendicular to c, with 52% of its kinetic energy on Y, 25% on O and 23% on V. A mode can be low because its atoms are heavy, so these shares needn't show which atom is held most loosely.", "A separate calculation of its harmonic spectrum, by frozen waves, found no imaginary mode at its own wavevectors.", "The remaining notes are on the crystal's structure and ground state.", "The crystal's relaxation began in space group C2/c with 12 atoms in the primitive cell, and ended within 0.03 Å of the higher symmetry of space group I4_1/a.", "The crystal lies 24 meV per atom above another structure of this formula, a measured one (COD 9009764) in space group I4_1/amd."]}, "run_times": {"this_property": ["Drawing of randomly displaced supercells: 2 s on 4 vCPUs (AMD EPYC).", "r²SCAN single point, 24 runs (60 atoms): from 7 s (2×2×2 k-mesh) to 14 s (12 k-points) on 16 vCPUs (AMD EPYC), summing to 3.7 min.", "r²SCAN single point, 98 runs: from 11 s (48 atoms, 4 k-points) to 26 s (60 atoms, 6 k-points) on 4 vCPUs (AMD EPYC), summing to 28 min.", "r²SCAN DFPT permittivity and Born charges with their ground state (12 atoms, 75 k-points, further k-points of its own for the field's response): 7 s on 16 vCPUs (AMD EPYC).", "phono3py and FourPhonon, phonon Boltzmann transport with three-phonon scattering and randomly sampled four-phonon processes, after a fit of force constants to given forces (12 atoms, 810 three-phonon q-points): 3.8 min on 16 vCPUs (AMD EPYC).", "Together these used 3.9 vCPU-hours."]}}